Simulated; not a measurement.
{"formula": "SrSc4Zn5", "space_group": "P4/mmm", "property": "optical response and colour of a metal", "method": {"name": "r²SCAN", "program": "dft", "known_error": "In our tests on 21 metals, its reflectance near 633 nm missed the measured one by 4 percentage points in the median, but by 19 to 28 in copper, TiN and AuAl₂, and in an earlier test by 38 in VN."}, "notes": ["The spectrum is that of independent particles, without local fields or spin–orbit coupling. The free electrons' damping isn't calculated, but taken as 0.1 eV. The transitions between bands are smeared by 0.1 eV, and their lifetimes, which would smooth peaks and dips, are left out.", "A reflectance is a flat surface's at normal incidence, and the colour is that of its mirror reflection in daylight. They and ε are means over polarisations. The film is free-standing and has that mean ε, and the sunlight is AM1.5G. The sphere is far smaller than the wavelength, and a value for a range is a mean over photon energy.", "The lowest plasmon is taken as the first energy at which ε₁ rises through zero with an ε₂ under 2, or under 5 if that zero is sharp. The strongest peak of energy loss can lie far higher. Over 8 eV ε₁ often grazes zero, so the plasmon can be many eV wide, and another zero could have counted. Its energy hasn't been tested against measurement."], "structure": {"cell": {"a": 3.422, "c": 17.175}, "sites": [["Sr", "1a", 0, 0, 0], ["Sc", "2g", 0, 0, 0.2164], ["Sc", "2g", 0, 0, 0.4059], ["Zn", "1d", 0.5, 0.5, 0.5], ["Zn", "2h", 0.5, 0.5, 0.1315], ["Zn", "2h", 0.5, 0.5, 0.3102]], "relaxed_in": "r²SCAN", "starting_structure": "a guess, made by putting other elements into a structure that a learned potential had relaxed, and scaling its cell"}, "values": {"unscreened_plasma_energy_of_free_electrons_eV": 3.67, "least_unscreened_plasma_energy_over_polarisations_eV": 1.71, "polarisation_of_plasmon_and_onset": "across c", "lowest_plasmon_eV": 12.63, "interband_onset_eV": null, "reflectance_percent": {"450 nm": 49, "550 nm": 49, "633 nm": 51, "650 nm": 51}, "permittivity_at_633_nm": {"ε1": -0.09, "ε2": 16}, "interband_ε2": {"0.5 eV": 50, "0.75 eV": 30, "1 eV": 14, "1.25 eV": 16, "1.5 eV": 19, "2 eV": 16, "3 eV": 11, "5 eV": 6.0}, "plasmonic_quality_−ε1/ε2_at_633_nm": 0.01, "colour_CIELAB": {"L*": 76, "a*": 0, "b*": 1, "C*": 1}, "sunlight_absorbed_by_an_opaque_piece_percent": 46, "daylight_through_a_10_nm_film_percent": 29, "width_of_hyperbolic_range_eV": 0.0, "absorption_of_a_small_sphere_in_water_um2_per_um3": {"400 to 700 nm": 19, "700 to 1350 nm": 7.7}, "mean_interband_ε2_from_800_to_2500_nm": 24}, "ground_state": {"method": "r²SCAN", "program": "dft", "energy_above_hull_meV_per_atom": 43, "magnetic_order": "none"}, "notes_on_the_results": {"notes": ["The free electrons' plasma energy is 3.67 eV (4.3 across c and 1.7 along c). The plasmon is given for light polarised across c, where the crystal conducts best. That polarisation's ε₁ first rises through zero at 1.15 eV, but with an ε₂ of 13 that is too damped to count as a plasmon. The lowest zero that is sharp, or has little loss, is the plasmon at 12.63 eV.", "Up to 8 eV, the mean ε₂ of the transitions between bands has local peaks of 19 at 1.5 eV and 9.6 at 6.0 eV. For light polarised across c, the ε₂ of the transitions between bands is already over 1 at 0.3 eV, the lowest energy that is looked at, so no onset is given. A clear window, in which it stays under 1 just above the plasmon, is looked for only where the plasmon lies under 5 eV.", "At 633 nm, by axis, ε is 1.2 + 17i across c and −2.6 + 15i along c. Depending on the polarisation, it reflects 50% across c and 53% along c, a contrast of 3 points.", "The absorption of a small sphere of it in water has no strong, clear peak between 0.5 and 5 eV, but rises to 68 μm² per μm³ by 5 eV. The sphere's plasmon needs ε₁ near −3.5 and a small ε₂.", "From 1.37 eV to 2.19 eV, ε₁ is negative for one polarisation and positive for another, and that is the widest of several such stretches. But to count as hyperbolic it has to be larger in size than ε₂ in both, and no such range is 0.05 eV wide. Within that stretch it comes nearest at 1.85 eV, where ε is 1.4 + 17i across c and −1.5 + 17i along c."]}, "run_times": {"this_property": ["r²SCAN single point with independent-particle optics (10 atoms, 324 k-points, 162-point k-mesh for the optics, 143 bands, k·p interpolation between the k-points): 74 s on 4 vCPUs (AMD EPYC)."]}}